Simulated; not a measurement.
{"formula": "SrCa2F7", "space_group": "Cm", "property": "orbital make-up of the electronic states", "method": {"name": "r²SCAN, with Löwdin's projections of the states", "program": "our DFT code", "known_error": "In our tests on 61 crystals, our DFT code and VASP agreed within 0.05 eV on a centre and 1 point on a share nine times in ten, but another choice of orbitals often changes a share by 10 to 60% of itself, and typically moves a centre by 0.1 eV, or by 0.3 for an early metal's d and 0.7 for a metal's p."}, "notes": ["Our DFT code projects the states on free atoms' orbitals, made orthogonal by Löwdin's method, and our own script averages over energy, so counts and shares are approximate.", "A shell's centre is the mean energy of the middle 80% of its filled states, over all its element's atoms, and its marks are the means around their 10% and 90% points. Its count includes its share of the bonds, so a formally empty shell has one too.", "What a shell has below the lowest energy that is counted, as in the 2s bands of N, O and F, is left out, so its count can be short.", "Energies are from the valence-band top, and states are counted down to −12 eV. A shell may have gaps between its marks, so its centre is a mean and needn't be a level. Weight in a distant band can pull a mark far out, and the centre too.", "The shares of the highest filled and the lowest empty state are means over any states that are degenerate with them. Those within 0.3 eV can differ, since a flatter band nearby can outweigh that state.", "The rest of the states lies in shells that aren't named, such as most elements' outer s, or in no orbital, as between the atoms. Most metals' empty p shells aren't projected on, so their neighbours' counts and shares take in part of that weight.", "The empty d shells of Sr and Ca are projected on for the shares, and not for the counts.", "The d shells of Sr and Ca are wide enough to take in part of the neighbours' states, so their weight in the filled states can be too high.", "The remaining notes are on the crystal's structure and ground state.", "Where the moments lie on non-metals, the gap in r²SCAN can be far narrower than a hybrid functional's.", "r²SCAN can choose the wrong magnetic order, or give one to a crystal that really has none."], "caution": "The crystal's structure or ground state is in some doubt; see the notes after the results.", "values": {"filled_shells": {"F 2p": {"electrons_per_atom": 5.7, "centre_eV": -1.28, "lower_mark_eV": -2.7, "upper_mark_eV": -0.2}}, "shares_within_0.3_eV_of_the_valence_band_top_percent": {"F 2p": 97, "Ca 3d": 1, "the rest": 1}, "shares_within_0.3_eV_of_the_conduction_band_bottom_percent": {"F 2p": 97, "Sr 4d": 1, "Ca 3d": 1, "the rest": 2}, "shares_of_the_highest_filled_state_percent": {"F 2p": 99, "Ca 3d": 1}, "shares_of_the_lowest_empty_state_percent": {"F 2p": 97, "the rest": 2}, "other_spins_edge_below_the_valence_band_top_eV": 0.02, "other_spins_edge_above_the_conduction_band_bottom_eV": 6.83, "top_and_bottom_have_opposite_spins": false}, "structure": {"cell": {"a": 6.791, "b": 3.982, "c": 9.895, "beta": 93.66}, "sites": [["Sr", "2a", 0, 0, 0], ["Ca", "2a", 0.2844, 0, 0.3531], ["Ca", "2a", 0.639, 0, 0.6674], ["F", "2a", 0.2982, 0, 0.588], ["F", "2a", 0.3477, 0, 0.0906], ["F", "2a", 0.6182, 0, 0.4358], ["F", "2a", 0.6483, 0, 0.1765], ["F", "2a", 0.6585, 0, 0.9021], ["F", "2a", 0.9367, 0, 0.2814], ["F", "2a", 0.9794, 0, 0.7436]], "relaxed_in": "r²SCAN", "starting_structure": "a calculated one from the Alexandria database"}, "ground_state": {"method": "r²SCAN", "program": "our DFT code", "energy_above_hull_meV_per_atom": 63, "magnetic_order": "ferromagnetic", "kind_of_order_is_decided_in_this_method": false}, "notes_on_the_results": {"notes": ["The remaining notes are on the crystal's structure and ground state.", "The magnetic order is undecided, since the lowest states are too close to rank with confidence."]}, "run_times": {"this_property": ["Our DFT code, r²SCAN single point with density of states, 2 runs (10 atoms, 147 k-points, 1,536-point k-mesh for the density of states, spin-polarised): 44 to 56 s each on 16 vCPUs (AMD EPYC).", "Of these, the runs added for the analysis of the shells (methods run: r²SCAN) used 15 vCPU-minutes.", "Of these, the runs added for the analysis of the band edges (methods run: r²SCAN) used 12 vCPU-minutes.", "A calculation may also rest on runs that weren't added for it."]}}